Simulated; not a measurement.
{"formula": "CaAg4In", "space_group": "F-43m", "property": "electric field gradients and quadrupole couplings", "method": {"name": "r²SCAN", "program": "dft", "known_error": "In our tests on 74 crystals, 83 quadrupole couplings of various elements lay typically 10% from the measured ones, and within 25% four times in five, though small ones can be far off."}, "notes": ["The gradients are for atoms at rest. Vzz is the tensor's principal value of largest size.", "Spin–orbit coupling is left out, which can move the gradients at and beside In. In our tests it moved some heavy elements' by next to nothing, and Bi's in Bi₂Se₃ by over half."], "structure": {"cell": {"a": 7.884}, "sites": [["Ca", "4a", 0, 0, 0], ["Ag", "16e", 0.6248, 0.6248, 0.6248], ["In", "4c", 0.25, 0.25, 0.25]], "relaxed_in": "r²SCAN", "starting_structure": "a calculated one from the Alexandria database"}, "values": {"sites": {"Ca": {"Vzz_1e21_V_per_m2": 0.0}, "Ag": {"Vzz_1e21_V_per_m2": -8.25, "asymmetry": 0.0, "Vzz_axis": "along ⟨111⟩"}, "In": {"Vzz_1e21_V_per_m2": 0.0}}}, "ground_state": {"method": "r²SCAN", "program": "dft", "energy_above_hull_meV_per_atom": 2, "magnetic_order": "none"}, "notes_on_the_results": {"notes": ["Among the atoms of Ag, Vzz lies along 4 different directions.", "By Löwdin's projections, Ag's d orbitals hold 9.84 electrons, and dxy + dx²−y² − (dxz + dyz)/2 − dz² is 0.00, with z along the axis of Vzz. These counts move charge from anions to cations, so they compare only between sites with like neighbours, and to about 0.03 electron. A positive imbalance makes Vzz more positive, but uneven p orbitals, which aren't counted, often outweigh it."]}, "run_times": {"this_property": ["r²SCAN single point with electric field gradients, 2 runs (6 atoms): 15 s (12×12×12 k-mesh) and 24 s (15×15×15 k-mesh) on 4 vCPUs (AMD EPYC).", "r²SCAN single point (6 atoms, 9×9×9 k-mesh): 12 s on 4 vCPUs (AMD EPYC).", "Together these used 3.4 vCPU-minutes."]}}